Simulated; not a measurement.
{"formula": "Mg14NiCrO16", "space_group": "P4/mmm", "property": "electric field gradients and quadrupole couplings", "method": {"name": "r²SCAN+U (U = 2.4 eV on Ni and 1 eV on Cr)", "program": "our DFT code", "known_error": "In our tests on 74 crystals, none a known magnet or with a U, 83 quadrupole couplings lay typically 10% from the measured ones, but small ones can be far off, and in four salts with nearly degenerate d orbitals Fe's Mössbauer splittings were mostly 1.6 to 3 times too large."}, "notes": ["The gradients are for atoms at rest. Vzz is the tensor's principal value of largest size. A coupling is the size of eQVzz/h, for the isotope's tabulated quadrupole moment Q (Stone, IAEA, INDC(NDS)-0833, 2021). A site's number counts its element's sites in the structure's order.", "The gradient at Ni is less sure than the known error says. In our repeats of gradients over 0.3 × 10²¹ V/m² that passed our other checks, our DFT code's and VASP's sizes differed by over a quarter at 17 of 48 sites of Ni and 12 of 44 of Ir, against 4% of all others.", "The gradients are those of the magnetic state, whose order, uneven filling of the orbitals or slight distortion can give a site a gradient or an asymmetry that the structure's symmetry forbids. Where it makes a site's atoms differ, the largest is given. An NQR line leaves out the hyperfine field of that order, which would split it.", "The remaining notes are on the crystal's structure and ground state.", "r²SCAN+U can choose the wrong magnetic order, or give one to a crystal that really has none."], "caution": "Some of these results are doubtful; see the notes after them.", "values": {"sites": {"Mg1": {"Vzz_1e21_V_per_m2": -0.99, "asymmetry": 0.32, "Vzz_axis": "at right angles to c (towards a neighbouring O)", "isotope": "25Mg", "quadrupole_coupling_size_MHz": 4.74, "highest_NQR_line_MHz": 1.39}, "Mg2": {"Vzz_1e21_V_per_m2": 0.32, "asymmetry": 0.62, "Vzz_axis": "along c (towards a neighbouring O)", "isotope": "25Mg", "quadrupole_coupling_size_MHz": 1.54, "highest_NQR_line_MHz": 0.433}, "Mg3": {"Vzz_1e21_V_per_m2": 0.38, "asymmetry": 0.57, "Vzz_axis": "along c (towards a neighbouring O)", "isotope": "25Mg", "quadrupole_coupling_size_MHz": 1.81, "highest_NQR_line_MHz": 0.513}, "Mg4": {"Vzz_1e21_V_per_m2": 0.54, "asymmetry": 0.34, "Vzz_axis": "along c (towards a neighbouring O)", "isotope": "25Mg", "quadrupole_coupling_size_MHz": 2.59, "highest_NQR_line_MHz": 0.761}, "Ni": {"Vzz_1e21_V_per_m2": -12.7, "asymmetry": 0.0, "isotope": "61Ni", "quadrupole_coupling_size_MHz": 49.7, "highest_NQR_line_MHz": 24.8}, "Cr": {"Vzz_1e21_V_per_m2": -8.24, "asymmetry": 0.0, "isotope": "53Cr", "quadrupole_coupling_size_MHz": 29.9, "highest_NQR_line_MHz": 14.9}, "O1": {"Vzz_1e21_V_per_m2": 4.04, "asymmetry": 0.0, "isotope": "17O", "quadrupole_coupling_size_MHz": 2.5, "highest_NQR_line_MHz": 0.75}, "O2": {"Vzz_1e21_V_per_m2": 2.96, "asymmetry": 0.0, "isotope": "17O", "quadrupole_coupling_size_MHz": 1.83, "highest_NQR_line_MHz": 0.549}, "O3": {"Vzz_1e21_V_per_m2": -0.34, "asymmetry": 0.3, "isotope": "17O", "quadrupole_coupling_size_MHz": 0.213, "highest_NQR_line_MHz": 0.063}, "O4": {"Vzz_1e21_V_per_m2": 0.26, "asymmetry": 0.76, "isotope": "17O", "quadrupole_coupling_size_MHz": 0.162, "highest_NQR_line_MHz": 0.045}, "O5": {"Vzz_1e21_V_per_m2": 1.6, "asymmetry": 0.03, "isotope": "17O", "quadrupole_coupling_size_MHz": 0.988, "highest_NQR_line_MHz": 0.296}, "O6": {"Vzz_1e21_V_per_m2": 2.18, "asymmetry": 0.13, "isotope": "17O", "quadrupole_coupling_size_MHz": 1.35, "highest_NQR_line_MHz": 0.403}}}, "structure": {"cell": {"a": 8.388, "c": 4.256}, "sites": [["Mg", "2e", 0, 0.5, 0.5], ["Mg", "4k", 0.2473, 0.2473, 0.5], ["Mg", "4l", 0.2473, 0, 0], ["Mg", "4n", 0.2493, 0.5, 0], ["Ni", "1b", 0, 0, 0.5], ["Cr", "1d", 0.5, 0.5, 0.5], ["O", "1a", 0, 0, 0], ["O", "1c", 0.5, 0.5, 0], ["O", "2f", 0, 0.5, 0], ["O", "4j", 0.2503, 0.2503, 0], ["O", "4m", 0.2552, 0, 0.5], ["O", "4o", 0.2517, 0.5, 0.5]], "relaxed_in": "r²SCAN+U (U = 2.4 eV on Ni and 1 eV on Cr)", "starting_structure": "a calculated one from the Materials Project"}, "ground_state": {"method": "r²SCAN+U", "program": "our DFT code", "energy_above_hull_meV_per_atom": 61, "magnetic_order": "ferromagnetic", "kind_of_order_is_decided_in_this_method": false}, "notes_on_the_results": {"notes": ["At Mg1, a coarser mesh of k-points changes the gradient by 7%.", "At Mg3, a coarser mesh of k-points changes the gradient by 9%.", "At Mg4, a coarser mesh of k-points changes the gradient by 7%.", "At Ni, Cr, O1, O2, O3, O4, O5 and O6, a coarser mesh of k-points may change the gradient by up to a quarter, or by 0.04 × 10²¹ V/m² where it is small.", "The remaining notes are on the crystal's structure and ground state.", "The lowest calculated mixture of competing phases rests on the fitted energy of Ni, with which that metal's compounds are usually off by 0.1 eV for each of its atoms, and seldom by over 0.3. Alloys and other metal-rich compounds of Ni are left out in r²SCAN+U, and one of them might lower the mixture.", "The magnetic order is undecided, since the lowest states are too close to rank with confidence.", "The electrons with a U may settle in several states, and this is the lowest that a search found in this cell.", "The ground state's Fermi level lies about 1.6 eV above a gap of about 1.0 eV, with 1 electron between them for every 32 atoms.", "The crystal comes out as a metal with its U, which suits insulators: a U favours moments, and an order of charges or orbitals that would open a gap can be missed."]}, "run_times": {"this_property": ["Our DFT code, r²SCAN+U single point with electric field gradients, 2 runs (32 atoms, spin-polarised): 34 s (180 k-points) and 35 s (350 k-points) on 16 vCPUs (AMD EPYC)."]}}